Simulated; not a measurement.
{"formula": "Ca2Ga2SiO6(OH)2", "space_group": "I-42m", "property": "dielectric response", "method": {"name": "r²SCAN perturbation theory, at 0 K", "program": "dft"}, "notes": ["Harmonic stretches of bonds to H lie several per cent above the real ones.", "Any group that turns in the real crystal, and would add to the static permittivity, is held here in one orientation.", "The indices and the reflectance, at normal incidence, hold well below the gap and above the vibrations, and the polarisability is by Clausius and Mossotti's relation.", "Tensors have x along a and y in the plane of a and b, and a Born tensor is that of the atom at its site's listed position, with a row for each direction of the field. An element's sites are numbered in the structure's order.", "The listed frequencies are harmonic, at Γ and transverse, with each degenerate set given once. Stability away from Γ wasn't calculated.", "The static permittivity is for a cell that keeps its shape, so it leaves out any part from a piezoelectric strain.", "The remaining notes are on the crystal's structure and ground state.", "The gap in r²SCAN is typically 20 to 30% too narrow, by our tests."], "values": {"static_permittivity": 7.52, "electronic_permittivity": 2.88, "ionic_permittivity": 4.64, "refractive_index": 1.7, "principal_refractive_indices": [1.696, 1.697, 1.697], "birefringence": 0.0, "reflectance_below_the_gap": 0.067, "electronic_polarisability_Å3_per_formula_unit": 16.3, "static_permittivity_tensor": [[7.46, 0, 0], [0, 7.46, 0], [0, 0, 7.62]], "electronic_permittivity_tensor": [[2.88, 0, 0], [0, 2.88, 0], [0, 0, 2.88]], "born_charges_e": [{"site": "Ca", "mean": 2.36, "tensor": [[2.35, 0.05, -0.1], [0.05, 2.35, -0.1], [-0.12, -0.12, 2.38]]}, {"site": "Ga", "mean": 2.76, "tensor": [[2.85, 0, 0], [0, 2.71, 0.27], [0, -0.1, 2.71]]}, {"site": "H", "mean": 0.41, "tensor": [[0.43, 0.04, -0.06], [0.04, 0.43, -0.06], [-0.08, -0.08, 0.37]]}, {"site": "Si", "mean": 3.17, "tensor": [[3.08, -0.38, 0], [0.38, 3.08, 0], [0, 0, 3.34]]}, {"site": "O1", "mean": -1.53, "tensor": [[-1.54, 0.04, 0.08], [0.04, -1.54, 0.08], [0.11, 0.11, -1.5]]}, {"site": "O2", "mean": -1.86, "tensor": [[-1.91, 0.5, -0.1], [0.5, -1.91, -0.1], [-0.04, -0.04, -1.74]]}, {"site": "O3", "mean": -1.86, "tensor": [[-1.71, 0.05, -0.05], [0.2, -1.94, 0.67], [-0.08, 0.68, -1.94]]}], "infrared_active_frequencies_cm-1": [69, 142, 143, 153, 154, 170, 184, 199, 204, 234, 262, 270, 288, 301, 321, 336, 352, 372, 385, 393, 460, 483, 493, 535, 555, 569, 592, 619, 642, 745, 906, 916, 957, 3826, 3826], "permittivity_that_each_adds": [0.06, 0.14, 0.07, 0.07, 0.08, 0.0, 0.0, 0.06, 0.02, 1.34, 0.57, 0.04, 0.16, 0.0, 0.02, 0.35, 0.16, 0.2, 0.0, 0.0, 0.11, 0.28, 0.05, 0.31, 0.0, 0.07, 0.0, 0.0, 0.01, 0.21, 0.12, 0.03, 0.08, 0.0, 0.0], "other_optical_frequencies_cm-1": [86, 122, 146, 180, 193, 205, 214, 255, 265, 276, 302, 312, 312, 335, 357, 395, 463, 488, 496, 504, 541, 577, 577, 579, 730, 739, 893, 895, 943, 3826], "highest_polar_longitudinal_frequency_cm-1": 3829}, "structure": {"cell": {"a": 8.935, "c": 8.91}, "sites": [["Ca", "8i", 0.1399, 0.1399, 0.3576], ["Ga", "8f", 0.2559, 0, 0], ["H", "8i", 0.1845, 0.1845, 0.6591], ["Si", "4d", 0, 0.5, 0.25], ["O", "8i", 0.1145, 0.1145, 0.6172], ["O", "8i", 0.1497, 0.1497, 0.0896], ["O", "16j", 0.0867, 0.3763, 0.8536]], "relaxed_in": "r²SCAN", "starting_structure": "a calculated one from the Materials Project"}, "ground_state": {"method": "r²SCAN", "program": "dft", "energy_above_hull_meV_per_atom": 0, "magnetic_order": "none"}, "notes_on_the_results": {"notes": ["Of the 4.64 that the ions add to the mean permittivity, 1.34 comes from the vibration at 234 cm⁻¹ (kinetic energy 80% O and 11% Ga) and 0.57 from that at 262 cm⁻¹ (75% O and 18% Ga). The lowest vibration that adds 0.1 or more is at 142 cm⁻¹ (36% Ga, 34% O and 28% Ca), and adds 0.14. The polar vibrations' mean frequency, weighted by what each adds and taken over inverse squares, is 267 cm⁻¹. That leaves out those under 142 cm⁻¹, which together add only 0.06.", "The lowest optical vibration's kinetic energy is 53% Ca, 28% O and 11% Ga, and the highest one's 94% H.", "The remaining notes are on the crystal's structure and ground state.", "The crystal's relaxation began in space group I-4 with 30 atoms in the primitive cell, and ended within 0.03 Å of the higher symmetry of space group I-42m."], "on_the_method": {"known_error": "In our tests against measurements, in r²SCAN, electronic permittivities of main-group and closed-shell compounds were typically 4% too high (65 crystals), and static ones under 20 were 4% off (85, mostly measured at room temperature), but no tested crystal was molecular or hydrogen-bonded."}}, "run_times": {"this_property": ["r²SCAN DFPT Γ-point phonons, permittivity and Born charges with their ground state (30 atoms, 3×3×3 k-mesh, further k-points of its own for the field's response): 64 s on 16 vCPUs (AMD EPYC)."]}}